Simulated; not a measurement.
{"material": "amorphous Si₅₄C₃₈H₈ at 2.327 g/cm³", "family": "covalent amorphous films", "design": {"base": "Si", "second": "H", "second_percent": 8, "third": "C", "third_percent": 38, "fourth": null, "fourth_percent": 0, "packing": 94}, "nominal_atomic_percent": {"C": 38.0, "H": 8.0, "Si": 54.0}, "method": "One cell of this glass, which learned potentials quenched from the melt and DFT then relaxed. One cell's values scatter about the glass's. Springs hindered gas molecules from forming while it was hot, and where there is Si they also hinder any O from bonding to C or H. The density is an input. So fast a quench leaves far more dangling bonds than a real film has, and the composition may really crystallise or unmix. VASP then calculated the cells in r²SCAN+rVV10 at one k-point, without spin. A cell counts as relaxed if no force is over 0.15 eV/Å. A learned potential proposes how the ions follow a strain or a field, and directions in which it slides are pinned. That can leave one cell's modulus a fifth too high. The moduli are Voigt's averages, an upper bound. Neighbours are counted within 0.4 Å of the sum of their covalent radii but not across four-membered rings, and their means are over the atoms other than hydrogen. The mean bond length averages each kind of bond's median, and leaves out bonds to hydrogen. The formation energy is from the elements' crystals and molecules, whose runs had their own cutoff and k-meshes, with no correction. The electrons' responses are plain r²SCAN's. The spectrum is of independent electrons on a finer mesh, with the empty bands raised by HSE06's shift. The index is at 633 nm, from ε∞ in a finite field, with that spectrum's dispersion. A defect's absorption can pull a cell's index below √ε∞.", "check_against_measurements": {"summary": "Against measurements on deposited films, at their measured densities, this method's mean error, and its root-mean-square error in a change, were: Young's modulus 15% high and 31% (9 cases, and 4 with no value); index 31% high and 76% (10 cases, and 7 with no value); dielectric constant κ 4% low and 23% (13 cases, and 1 with no value). Over amorphous materials of all sorts, they were 1% high and 2% for 50 bond lengths, and 1% high and 13% for 53 coordination numbers. The index did no better than predicting no change. No formation energy or thermal conductivity was compared.", "properties": {"Young's modulus": {"bar": "missed, with an error in a change of 31%, against a bar of 22% and 143% for predicting no change", "least_change_taken_as_resolved": "37%"}, "dielectric constant κ": {"bar": "missed, with an error in a change of 23%, against a bar of 15% and 40% for predicting no change", "least_change_taken_as_resolved": "27%"}, "mean bond length": {"bar": "missed, with an error in a change of 2.7% among films, against a bar of 2% and 22% for predicting no change", "least_change_taken_as_resolved": "4%"}, "mean coordination number": {"bar": "missed, with an error in a change of 13% (15% among films), against a bar of 10% and 69% for predicting no change", "least_change_taken_as_resolved": "17%"}}, "failed": {"refractive index": "an error in a change of 76%, against a bar of 3.5% and 18% for predicting no change"}}, "atoms_in_the_cell": {"C": 40, "H": 8, "Si": 57}, "density_g_per_cm3": 2.327, "youngs_modulus_gpa": 152.323, "mean_coordination": 3.897, "mean_bond_length_angstrom": 2.001, "formation_energy_ev_per_atom": 0.242, "pressure_gpa": -5.629, "bulk_modulus_gpa": 74.086, "shear_modulus_gpa": 65.808, "hse06_gap_between_levels_at_gamma_ev": 1.236, "failures": ["It gave no response to a field. The electrons didn't reach self-consistency."], "structure_from_the_learned_potential": {"cubic_cell_side_angstrom": 11.424, "positions_angstrom": {"C": [[3.643, 4.202, 0.908], [2.274, 7.02, 2.023], [7.276, 8.603, 9.273], [10.421, 2.021, 0.545], [9.453, 8.151, 3.673], [4.535, 10.395, 9.817], [7.081, 0.96, 9.092], [4.913, 8.882, 7.356], [10.393, 5.092, 10.686], [7.758, 3.548, 0.632], [1.91, 7.92, 8.323], [7.546, 8.319, 0.958], [8.423, 4.991, 5.556], [3.115, 3.566, 6.197], [0.761, 5.017, 7.965], [9.29, 5.737, 1.957], [4.777, 9.236, 1.3], [3.376, 4.838, 3.72], [10.82, 7.339, 6.316], [5.293, 6.55, 2.113], [7.279, 5.872, 10.812], [1.885, 6.025, 10.57], [10.224, 3.434, 3.359], [2.176, 9.132, 11.194], [0.158, 5.768, 3.951], [6.532, 8.958, 3.758], [2.305, 6.561, 5.588], [9.547, 3.342, 8.201], [7.763, 8.064, 6.254], [6.32, 3.167, 7.04], [6.36, 6.076, 7.918], [1.139, 2.981, 10.043], [3.963, 8.506, 4.018], [4.671, 7.275, 10.092], [0.9, 4.291, 1.396], [9.25, 6.478, 8.293], [4.273, 0.871, 7.797], [3.869, 4.168, 9.03], [5.48, 6.14, 5.386], [4.149, 1.711, 10.653]], "H": [[3.788, 6.375, 7.663], [0.367, 9.131, 1.916], [0.583, 1.463, 2.78], [0.975, 8.457, 4.437], [4.834, 11.179, 3.462], [6.947, 10.896, 1.849], [8.499, 10.402, 5.002], [9.77, 0.687, 2.922]], "Si": [[8.142, 8.992, 4.655], [10.927, 4.924, 2.465], [3.063, 11.033, 8.601], [6.72, 4.031, 10.584], [5.17, 0.715, 9.499], [0.132, 6.73, 10.826], [8.768, 5.124, 0.287], [4.696, 5.866, 8.733], [2.994, 9.088, 7.324], [2.263, 5.472, 0.856], [9.022, 6.573, 6.414], [5.555, 7.298, 3.881], [1.216, 10.661, 10.273], [7.528, 2.839, 8.623], [2.325, 2.951, 1.652], [7.9, 9.349, 10.837], [2.59, 8.313, 5.174], [10.146, 8.156, 7.881], [1.23, 3.543, 6.841], [7.423, 2.005, 5.874], [3.846, 9.875, 0.006], [5.059, 10.021, 4.367], [8.212, 0.25, 10.475], [0.405, 8.627, 9.242], [10.601, 0.729, 10.485], [11.391, 3.573, 11.373], [4.693, 4.768, 2.339], [3.716, 5.346, 5.482], [1.965, 6.08, 3.714], [6.863, 3.439, 2.372], [2.499, 3.268, 4.262], [6.012, 7.46, 6.677], [6.468, 9.504, 1.961], [3.889, 7.93, 2.223], [1.12, 8.173, 1.068], [8.853, 7.488, 2.148], [10.601, 1.828, 2.453], [2.769, 7.556, 10.017], [7.602, 6.693, 9.151], [5.22, 10.753, 6.686], [2.344, 1.628, 10.955], [8.589, 4.456, 3.586], [10.907, 7.451, 4.501], [1.993, 4.547, 9.359], [1.093, 6.633, 7.055], [8.544, 1.921, 0.66], [11.396, 3.956, 4.811], [4.452, 3.498, 10.742], [6.103, 7.007, 0.384], [7.363, 0.08, 7.359], [10.29, 4.999, 8.785], [9.359, 3.45, 6.294], [4.355, 2.826, 7.464], [6.661, 4.946, 6.39], [11.284, 2.273, 8.695], [8.158, 9.283, 7.691], [5.371, 8.822, 9.181]]}}, "structure_relaxed_by_dft": {"cubic_cell_side_angstrom": 11.424, "positions_angstrom": {"C": [[3.615, 4.152, 0.916], [2.271, 6.987, 2.015], [7.283, 8.645, 9.277], [10.336, 2.048, 0.577], [9.454, 8.11, 3.738], [4.578, 10.381, 9.84], [7.15, 1.005, 9.06], [4.915, 8.88, 7.357], [10.314, 5.201, 10.721], [7.731, 3.659, 0.508], [1.903, 7.888, 8.285], [8.056, 8.639, 1.017], [8.409, 4.986, 5.543], [3.029, 3.551, 6.198], [0.701, 5.047, 7.918], [9.277, 5.745, 1.997], [5.017, 8.852, 1.03], [3.374, 4.835, 3.726], [10.826, 7.35, 6.335], [5.302, 6.441, 2.095], [7.175, 6.07, 10.853], [1.841, 5.998, 10.567], [10.194, 3.407, 3.383], [2.21, 9.081, 11.189], [0.163, 5.737, 3.915], [6.588, 8.937, 3.712], [2.282, 6.628, 5.534], [9.461, 3.392, 8.203], [7.742, 8.081, 6.265], [6.282, 3.163, 7.02], [6.332, 6.073, 7.913], [0.871, 3.113, 9.949], [4.02, 8.499, 3.955], [4.571, 7.205, 10.008], [0.898, 4.214, 1.4], [9.214, 6.503, 8.294], [4.266, 0.891, 7.876], [3.78, 4.112, 9.018], [5.466, 6.151, 5.372], [4.51, 1.708, 10.83]], "H": [[3.748, 6.258, 7.545], [0.378, 9.128, 1.925], [0.572, 1.467, 2.775], [1.33, 8.926, 4.485], [4.855, 11.151, 3.414], [6.677, 10.939, 1.813], [8.51, 10.414, 5.007], [9.77, 0.637, 2.914]], "Si": [[8.156, 8.999, 4.67], [10.902, 4.882, 2.441], [3.095, 11.01, 8.686], [6.667, 4.206, 10.539], [5.293, 0.69, 9.507], [0.097, 6.736, 10.851], [8.681, 5.257, 0.299], [4.634, 5.805, 8.677], [2.998, 9.095, 7.319], [2.234, 5.427, 0.843], [8.964, 6.57, 6.431], [5.585, 7.278, 3.843], [1.183, 10.526, 10.208], [7.472, 2.915, 8.609], [2.379, 2.903, 1.741], [7.897, 9.419, 10.84], [2.609, 8.408, 5.117], [10.112, 8.177, 7.873], [1.115, 3.52, 6.865], [7.308, 1.959, 5.73], [3.86, 9.99, 0.094], [5.105, 9.988, 4.321], [8.205, 0.308, 10.487], [0.389, 8.578, 9.222], [10.662, 0.752, 10.549], [11.313, 3.6, 11.363], [4.696, 4.688, 2.34], [3.689, 5.399, 5.484], [1.966, 6.105, 3.7], [6.924, 3.331, 2.251], [2.471, 3.292, 4.283], [5.992, 7.465, 6.668], [6.617, 9.456, 1.907], [3.928, 7.826, 2.194], [1.137, 8.175, 1.071], [8.989, 7.561, 2.128], [10.569, 1.806, 2.45], [2.715, 7.529, 9.991], [7.56, 6.744, 9.155], [5.257, 10.749, 6.697], [3.351, 0.949, 0.498], [8.561, 4.443, 3.566], [10.738, 7.249, 4.563], [1.882, 4.53, 9.354], [1.088, 6.643, 7.018], [8.4, 1.985, 0.719], [0.014, 3.934, 4.735], [4.44, 3.531, 10.727], [5.686, 7.068, 0.265], [7.402, 0.141, 7.328], [10.257, 5.034, 8.803], [9.245, 3.401, 6.312], [4.309, 2.823, 7.474], [6.629, 4.939, 6.386], [11.171, 2.334, 8.723], [8.139, 9.333, 7.681], [5.351, 8.812, 9.179]]}}, "run_times": ["melt and quenches on learned NEPs in LAMMPS, and an anneal on PET-MAD-S 1.6, 6 runs (104 to 109 atoms): 2,993 to 4,641 s each on 4 vCPUs (AMD EPYC, Intel Xeon).", "r²SCAN+rVV10 relaxation in VASP, 6 runs (104 to 109 atoms): 336 to 1,426 s each on 16 vCPUs (AMD EPYC, Intel Xeon).", "r²SCAN response to a field in VASP, with no result, 3 runs: 76 to 4,784 s each on 16 vCPUs (AMD EPYC).", "r²SCAN+rVV10 elastic constants in VASP, 6 runs (104 to 109 atoms): 718 to 1,464 s each on 16 vCPUs (AMD EPYC, Intel Xeon).", "HSE06 levels in VASP, 4 runs (105 to 109 atoms): 81 to 413 s each on 16 vCPUs (AMD EPYC).", "r²SCAN optical spectrum in VASP, 4 runs (105 to 109 atoms): 469 to 520 s each on 16 vCPUs (AMD EPYC).", "r²SCAN response to a field in VASP (109 atoms): 1,532 s on 16 vCPUs (AMD EPYC).", "r²SCAN+rVV10 force constants in VASP (109 atoms): 714 s on 16 vCPUs (AMD EPYC)."]}